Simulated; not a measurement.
{"step": "C• + H₂ → C–H + H", "site": "a dangling bond on C, backed by three Si", "place": "0.8 Å into the 4H-SiC from interface 2, the C face, (000-1), of 4H-SiC under SiO₂", "stack": "SiO₂ on the polar faces of 4H-SiC (model 3)", "series": ["the step X• + H₂ → X–H + H (X is the site's own atom), at the dangling bonds in a stack of SiO₂ on the polar faces of 4H-SiC (model 3)"], "model": "The clean cell has 280 atoms and is 11.1 × 11.1 Å in the plane. It repeats 15 Å of 4H-SiC and 12 Å of amorphous SiO₂, with no vacuum. In the plane the 4H-SiC has r²SCAN's lattice constant (a = 3.078 Å). The film is one small, fully bonded network of about 2.2 g/cm³, which stands in for the glass. Interface 1 has 11 Si–O bonds to the film, with one C adatom on a hollow between three Si (the H3 site). Interface 2 has six C–Si and three C–O bonds to the film. The cell is one of 48 networks that were annealed by switching bonds under a model of springs, with eight H atoms on chosen sorts of site. The learned potential PET-MAD relaxed the lowest, and r²SCAN chose among eight for a low energy, a clean gap, a small field in the channel and a usual density. The cell was aged until 47 anneals and pushes with PET-MAD proposed nothing that r²SCAN put 0.01 eV lower. r²SCAN then relaxed its atoms and its period. A real interface has many local structures, and this is only one.", "method": "Plane-wave PAW DFT in our DFT code, with waves that fade out about a cutoff of 510 eV and end at 561, the one k-point (¼, ¼, ¼) and 0.01 eV of Gaussian smearing. A model of springs sketched routes for this step, with its possible partners and the sides from which they meet. A learned potential followed those, and proposed 2 routes. The meta-GGA r²SCAN took a single point at each one's top, and relaxed the ends of each, with all atoms free in a fixed lattice. It ran a climbing-image nudged elastic band of five inner images on 1 of them. The screened hybrid HSE06 then relaxed that route's ends and band again. The values in the double range-separated hybrid HISS and the long-range corrected hybrid LC-ωPBE are single points on HSE06's structures. The values in r²SCAN+rVV10 and the GGA RPBE are single points on r²SCAN's structures. The periodic images of each stage's fitted dipole are removed by this study's own model of layered dielectrics. Every functional's start, top and end were solved with a search for lower electronic states. This is one step at one site of one model, and another mechanism can be lower. The energies have no vibrations, tunnelling or temperature.", "known_errors": "Against 10 measured activation energies of H₂'s reaction with dangling bonds and of the H's loss, with zero-point terms, HSE06 was 0.35 eV off on average (16% of their size). That missed our marks, but beat predicting no change between like cases. The others' mean misses were: HISS 0.36 eV (17%), r²SCAN 0.39 eV (18%). At the Si and Ge of a channel, its barriers counted from H₂ in the gas were on average 0.33 eV too low (21%), and its energies to free an H atom 0.48 eV too high (18%). Some of the measured barriers count from H₂ dissolved in the oxide, which could move that first error by 0.1 eV (6%) either way. Those are all in Si, SiGe, SiC or SiO₂, and no other material's, passivant's or step's energy was checked. In 162 cases drawn at random, a wider search from another seed found a top over 0.1 eV lower in r²SCAN for 11, by up to 1.05 eV (65% of its barrier). In 124 cases, VASP's r²SCAN barrier on the same structures differed by 0.01 eV on average (0.9%). A site alone was relaxed once from the clean stack's structure, with no search for lower forms. ", "conventions": "The reaction energy is the end's less the start's. Each is this route's own local minimum, with the reactants or the products side by side, and their lowest form can lie well under it. Atoms keep their numbers in the clean stack, but for added ones and the site's own H, which follow those, and z runs across the layers. Each near atom is given in one periodic image, so a bond may cross the cell's edge. An IAO charge is an atom's charge in our DFT code's intrinsic atomic orbitals.", "bonds_in_HSE06": {"broken": ["H281–H282"], "formed": ["C14–H281"]}, "barrier_eV": {"HSE06": 0.59, "HISS": 0.68, "LC-ωPBE": 0.67, "r²SCAN": 0.62, "r²SCAN+rVV10": 0.61, "RPBE": 0.62}, "reverse_barrier_eV": {"HSE06": 0.55, "HISS": 0.66, "LC-ωPBE": 0.7, "r²SCAN": 0.47, "r²SCAN+rVV10": 0.48, "RPBE": 0.4}, "reaction_energy_eV": {"HSE06": 0.04, "HISS": 0.02, "LC-ωPBE": -0.04, "r²SCAN": 0.14, "r²SCAN+rVV10": 0.13, "RPBE": 0.22}, "eV over the neutral dangling bond alone and H₂ in the gas": {"start": {"HSE06": 0.26, "HISS": 0.21, "LC-ωPBE": 0.26, "r²SCAN": 0.2, "r²SCAN+rVV10": 0.1, "RPBE": 0.53}, "top": {"HSE06": 0.85, "HISS": 0.89, "LC-ωPBE": 0.93, "r²SCAN": 0.82, "r²SCAN+rVV10": 0.71, "RPBE": 1.15}, "end": {"HSE06": 0.3, "HISS": 0.23, "LC-ωPBE": 0.23, "r²SCAN": 0.34, "r²SCAN+rVV10": 0.23, "RPBE": 0.76}}, "eV over the neutral passivated site alone and a free H atom": {"start": {"HSE06": 0.11, "HISS": 0.11, "LC-ωPBE": 0.19, "r²SCAN": -0.15, "r²SCAN+rVV10": -0.22, "RPBE": 0.07}, "top": {"HSE06": 0.7, "HISS": 0.79, "LC-ωPBE": 0.86, "r²SCAN": 0.47, "r²SCAN+rVV10": 0.39, "RPBE": 0.69}, "end": {"HSE06": 0.15, "HISS": 0.13, "LC-ωPBE": 0.16, "r²SCAN": -0.01, "r²SCAN+rVV10": -0.09, "RPBE": 0.29}}, "reaction_energy_between_the_separated_parts_eV": {"HSE06": 0.15, "HISS": 0.1, "LC-ωPBE": 0.07, "r²SCAN": 0.35, "r²SCAN+rVV10": 0.32, "RPBE": 0.46}, "agreement_of_the_functionals": {"spread_of_the_barrier": "0.09 eV, or 15% of HSE06's barrier", "all_give_the_reaction_energy_one_sign": false}, "paths": {"HSE06": {"distance_along_it_angstrom": [0.0, 0.79, 2.46, 3.62, 5.03, 5.95, 7.1], "uncorrected_energy_eV": [0.0, 0.03, 0.08, 0.14, 0.59, 0.1, 0.04], "lengths_angstrom": {"C14–H281": [4.56, 4.06, 3.07, 2.41, 1.35, 1.09, 1.09], "H281–H282": [0.74, 0.74, 0.74, 0.74, 0.92, 2.11, 2.59]}}, "r²SCAN": {"distance_along_it_angstrom": [0.0, 1.21, 2.48, 3.92, 5.05, 5.95, 7.0], "uncorrected_energy_eV": [0.0, 0.04, 0.08, 0.17, 0.62, 0.19, 0.14], "lengths_angstrom": {"C14–H281": [4.57, 3.8, 3.07, 2.25, 1.34, 1.09, 1.09], "H281–H282": [0.74, 0.74, 0.74, 0.74, 0.94, 2.11, 2.6]}}}, "hydrogen's_vibrations_in_r²SCAN": {"moving_atoms_with_all_others_held": ["H281", "H282"], "harmonic_modes_per_cm": {"start": [232, 328, 401, 481, 596, 4422], "top": ["1227i", 384, 717, 1007, 1101, 1512], "end": [161, 307, 448, 901, 912, 3010], "H₂ in the gas": [4437]}, "zero_point_energy_to_add_eV": {"barrier": {"H": -0.108, "D": -0.076}, "top_over_H₂_in_the_gas": {"H": 0.02, "D": 0.01}, "reverse_barrier": {"H": -0.063, "D": -0.045}, "reaction_energy": {"H": -0.045, "D": -0.032}}}, "rates": {"about": "Estimates as (kT/h) exp(−barrier/kT), with any zero-point term above, and with no entropy or tunnelling. They are for atoms that already lie as at that end, so the supply of a reactant isn't in them. A barrier under 0.15 eV has none, nor has a path with no top between its ends, or an end that is held or that lies over a dip. The isotope ratio is from the harmonic partition functions of the modes above. An error of 0.1 eV is a factor of 18 at 125 °C, and of 6 at 400 °C.", "forward at 125 °C": {"log10_per_second": {"HSE06": 6.8, "HISS": 5.7, "LC-ωPBE": 5.8, "r²SCAN": 6.4, "r²SCAN+rVV10": 6.6, "RPBE": 6.4}, "spread_in_decades": 1.1, "rate_over_that_with_D_for_every_moving_H": 4.1}, "forward at 400 °C": {"log10_per_second": {"HSE06": 9.5, "HISS": 8.9, "LC-ωPBE": 8.9, "r²SCAN": 9.3, "r²SCAN+rVV10": 9.4, "RPBE": 9.3}, "spread_in_decades": 0.6, "rate_over_that_with_D_for_every_moving_H": 2.8}, "reverse at 125 °C": {"log10_per_second": {"HSE06": 6.8, "HISS": 5.4, "LC-ωPBE": 4.9, "r²SCAN": 7.8, "r²SCAN+rVV10": 7.6, "RPBE": 8.7}, "spread_in_decades": 3.8, "rate_over_that_with_D_for_every_moving_H": 2.5}, "reverse at 400 °C": {"log10_per_second": {"HSE06": 9.5, "HISS": 8.7, "LC-ωPBE": 8.4, "r²SCAN": 10.1, "r²SCAN+rVV10": 10.0, "RPBE": 10.6}, "spread_in_decades": 2.2, "rate_over_that_with_D_for_every_moving_H": 2.0}}, "electrons_in_HSE06": {"gap of 4H-SiC, eV": 3.13, "start": {"iao_charges": {"H281": -0.02, "H282": 0.02, "C14": -0.82}, "hirshfeld_spins": {"C14": 0.61}, "localised orbitals over the valence edge of 4H-SiC": [{"eV": 2.41, "spin": "down", "filling": 0.0, "largest_shares": {"C14": 0.55}}]}, "top": {"iao_charges": {"H281": 0.1, "H282": -0.01, "C14": -0.9}, "hirshfeld_spins": {"C14": 0.34, "H282": 0.31, "H281": 0.07}, "localised orbitals over the valence edge of 4H-SiC": [{"eV": 0.06, "spin": "up", "filling": 1.0, "largest_shares": {"C14": 0.27, "H282": 0.24, "H281": 0.08, "C43": 0.04}}, {"eV": 2.74, "spin": "down", "filling": 0.0, "largest_shares": {"H282": 0.32, "C14": 0.29, "H281": 0.09}}]}, "end": {"iao_charges": {"H281": 0.21, "H282": 0.0, "C14": -1.0}, "hirshfeld_spins": {"H282": 0.75}, "localised orbitals over the valence edge of 4H-SiC": [{"eV": 4.29, "spin": "down", "filling": 0.0, "largest_shares": {"H282": 0.33}}]}}, "ends_in_HSE06": {"start": [{"atom": "H281", "bonds_angstrom": {"H282": 0.742}}, {"atom": "H282", "bonds_angstrom": {"H281": 0.742}}, {"atom": "C14", "bonds_angstrom": {"Si28": 1.832, "Si25": 1.837, "Si18": 1.837}, "bond_angles_degrees": [114.4, 115.5, 115.5]}], "end": [{"atom": "H281", "bonds_angstrom": {"C14": 1.09}}, {"atom": "H282", "bonds_angstrom": {}}, {"atom": "C14", "bonds_angstrom": {"H281": 1.09, "Si28": 1.856, "Si18": 1.858, "Si25": 1.859}, "bond_angles_degrees": [106.3, 107.9, 108.0, 110.8, 111.6, 112.0]}]}, "near_atoms_in_HSE06_angstrom": {"start": {"H282": [0.89, -2.53, -0.94], "H281": [0.17, -2.58, -1.11], "H189": [1.92, -0.27, 0.77], "C14": [-1.0, 0.49, 2.05], "O266": [-1.31, 1.63, -0.88], "O256": [-0.33, -0.1, -2.44], "H187": [-0.12, -2.44, 0.79], "O228": [-2.23, -0.72, -0.75], "Si207": [-1.7, 0.37, -1.79], "C3": [1.97, -0.26, 1.87], "Si18": [0.72, 0.99, 2.48], "H185": [1.15, 2.72, 0.82], "C13": [-0.15, -2.46, 1.88], "Si25": [-1.44, -1.25, 2.45], "C4": [1.15, 2.7, 1.91], "O244": [1.87, -1.39, -2.92], "Si204": [0.4, -1.1, -3.46], "Si28": [-2.27, 1.75, 2.47], "O236": [3.14, 1.99, -1.4], "O224": [-0.49, -2.44, -3.51], "O235": [2.48, -3.66, 0.49], "C10": [-3.98, 1.24, 1.89], "C33": [0.72, 0.99, 4.37], "C40": [-1.43, -1.24, 4.35], "O251": [-1.0, -4.83, -0.79], "C43": [-2.27, 1.75, 4.36]}, "top, those over 0.1 Å from the start": {"H282": [0.0, 0.0, 0.0], "H281": [-0.53, 0.27, 0.7], "O266": [-1.36, 1.68, -1.0], "O256": [-0.42, -0.09, -2.48], "O228": [-2.36, -0.64, -0.78], "Si207": [-1.8, 0.4, -1.84], "O244": [1.78, -1.45, -2.82]}, "end, those over 0.1 Å from the start": {"H282": [1.13, 0.72, -0.7], "H281": [-0.94, 0.52, 0.83], "C14": [-0.98, 0.5, 1.92], "O256": [-0.41, -0.09, -2.5], "O244": [1.8, -1.44, -2.81]}}, "run_times": ["r²SCAN relaxation in our DFT code (280 atoms): 40 s on 16 vCPUs (AMD EPYC).", "r²SCAN single point with a search for lower states in our DFT code, 5 runs (279 to 281 atoms): 90 to 321 s each on 16 vCPUs (AMD EPYC, Intel Xeon).", "sketches of the reaction's routes from a model of springs: 8 s on 2 vCPUs (Intel Xeon).", "searches for saddles and their ends with a learned potential, and not DFT (281 atoms): 56 s on one shared H100.", "r²SCAN single point in our DFT code, 2 runs (281 atoms): 82 to 308 s each on 16 vCPUs (AMD EPYC, Intel Xeon).", "r²SCAN relaxation of a reaction's end in our DFT code, 5 runs (279 to 281 atoms): 94 to 552 s each on 16 vCPUs (AMD EPYC, AMD EPYC 9755, Intel Xeon).", "r²SCAN elastic band in our DFT code (281 atoms): 2,139 s on 16 vCPUs (Intel Xeon).", "HSE06 relaxation in our DFT code (280 atoms): 263 s on 16 vCPUs (AMD EPYC).", "HSE06 single point with a search for lower states in our DFT code (280 atoms): 31 s on one H200.", "HSE06 relaxation of a reaction's end in our DFT code, 2 runs (281 atoms): 861 to 1,305 s each on 16 vCPUs (AMD EPYC 9755, Intel Xeon).", "HSE06 elastic band in our DFT code (281 atoms): 166 s on one H100.", "HSE06 single point with a search for lower states in our DFT code, 4 runs (279 to 281 atoms): 32 to 43 s each on one H100.", "HSE06 relaxation of a reaction's end in our DFT code (279 atoms): 21 s on one H100.", "HISS single point with a search for lower states in our DFT code, 4 runs (279 to 281 atoms): 45 to 80 s each on one H100.", "HISS single point with a search for lower states in our DFT code (280 atoms): 70 s on one H200.", "RPBE single point with a search for lower states in our DFT code, 5 runs (279 to 281 atoms): 58 to 259 s each on 16 vCPUs (AMD EPYC, AMD EPYC 9755, Intel Xeon).", "r²SCAN+rVV10 single point with a search for lower states in our DFT code, 5 runs (279 to 281 atoms): 174 to 697 s each on 16 vCPUs (AMD EPYC 9755, Intel Xeon).", "LC-ωPBE single point with a search for lower states in our DFT code, 4 runs (279 to 281 atoms): 66 to 85 s each on one H100.", "LC-ωPBE single point with a search for lower states in our DFT code (280 atoms): 58 s on one H200.", "r²SCAN displacements of hydrogen in our DFT code, 3 runs (281 atoms): 434 to 1,138 s each on 16 vCPUs (AMD EPYC, AMD EPYC 9755)."]}